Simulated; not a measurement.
{"formula": "CrRhGeO6", "space_group": "P4_2nm", "property": "band gap", "method": {"name": "HSE06, without phonons or spin–orbit coupling", "program": "dft", "known_error": "In our tests on 44 magnetic insulators of 3d metals, HSE06 missed the measured gap, mostly an edge of absorption, by 0.7 eV on average, and was usually too wide."}, "notes": ["An atomic sphere holds only a third to three quarters of a 4d or 5d ion's spin.", "The remaining notes are on the crystal's structure and ground state.", "r²SCAN+U can choose the wrong magnetic order, or give one to a crystal that really has none."], "caution": "Some of these results are doubtful; see the notes after them.", "structure": {"cell": {"a": 4.442, "c": 8.922}, "sites": [["Cr", "2a", 0, 0, 0], ["Rh", "2a", 0, 0, 0.334], ["Ge", "2a", 0, 0, 0.6676], ["O", "4c", 0.1909, 0.1909, 0.8315], ["O", "4c", 0.1959, 0.1959, 0.5052], ["O", "4c", 0.2003, 0.2003, 0.1627]], "relaxed_in": "r²SCAN+U (U = 1 eV on Cr)", "starting_structure": "a calculated one from the Alexandria database"}, "values": {"band_gap_eV": 0.09, "gap_type": "direct", "valence_top_at": "Γ", "conduction_bottom_at": "Γ", "least_direct_gap_eV": 0.09, "sizes_of_the_largest_moments_within_atomic_spheres_μB": {"Cr": 1.81, "Rh": 0.53, "O": 0.11}}, "ground_state": {"method": "r²SCAN+U", "program": "dft", "energy_above_hull_meV_per_atom": 31, "band_gap_eV": 0.0, "magnetic_order": "ferrimagnetic"}, "notes_on_the_results": {"notes": ["Both edges belong to the majority spin.", "HSE06 can hold up moments and open a false gap in a compound of a 4d or 5d metal that is really a metal, as many ruthenates and molybdates are.", "The remaining notes are on the crystal's structure and ground state.", "The crystal comes out as a metal with its U, which suits insulators: a U favours moments, and an order of charges or orbitals that would open a gap can be missed.", "The ground state leaves out spin–orbit coupling, which is strong on Rh, and can change or remove the moments, and with them the order and any gap."]}, "run_times": {"this_property": ["HSE06 single point with band energies, 4 runs (18 atoms, 108 k-points, spin-polarised): from 5.5 min (bands at 5 k-points) to 6.7 min (bands at 8 k-points) on 16 vCPUs (AMD EPYC), summing to 25 min.", "PBEsol+U single point, 6 runs (18 atoms, 16 k-points, spin-polarised): 9 to 15 s each on 4 vCPUs (AMD EPYC), summing to 70 s.", "PBEsol+U search for the lowest filling of the orbitals (18 atoms, 16 k-points, spin-polarised, light settings): 16 s on 4 vCPUs (AMD EPYC).", "Together these used 6.7 vCPU-hours."]}}